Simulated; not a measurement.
{"material": "ZrO2 with Ce on 6.25% of the cation sites, with the dopants in quasi-random arrangement 2, stress-free", "wanted": "its permittivity, stiffness and piezoelectric constants", "series": ["ZrO2 with 2 Ce on cation sites, in a cell of 32 formula units, stress-free: the dopants' arrangement changes", "ZrO2 with 2 X on cation sites, in a cell of 32 formula units, with the dopants in quasi-random arrangement 2, stress-free: the element X changes", "ZrO2 with n Ce on cation sites, in a cell of 32 formula units, with the dopants in quasi-random arrangement 2, stress-free: the number n changes"], "method": "Plane-wave PAW DFT in our DFT code, at 0 K, in a neutral periodic cell of 32 formula units, Zr30Ce2O64, with a smooth cutoff centred at 570 eV (510 in HSE06). Structures were searched with the learned potential PET-MAD, and relaxed on the forces of r²SCAN+rVV10. The cations are in one fixed quasi-random arrangement. The search for the tetragonal phase leans against forms in which Hf and Zr lose their eighth bond, so such a form can lie lower. The cell's edges are relaxed and its angles held, but for the monoclinic one. Values in r²SCAN, PBEsol, LDA and HSE06 are each relaxed again in that functional, on its own lattice. Gaps are between the last filled and the first empty level on four k-points that include Γ, after a search for lower electronic states. Optical permittivities and Born charges are by perturbation theory, on k-points that our DFT code refines. The ions' harmonic response, the stiffness and the Berry phases are by finite differences on the k-point (¼, ¼, ¼), and in HSE06 on those four points.", "definitions": "Permittivities are relative and at fixed strain, stiffnesses are at fixed field, and piezoelectric constants are the proper ones. All are those of one domain, with no part from moving walls, hopping defects or a change of phase. Axes 1, 2 and 3 are x, y and z, which lie along or near each cell's a, b and c. In the polar phase a is the long axis, and c points along the polarisation as counted from the fluorite structure. The tetragonal phase has a cell like the fluorite's, and its fourfold axis is that of its largest shift, which is usually a. d33f is along c, with the plane across it clamped. A mean is a third of the trace. The effective polar frequency is that at which one vibration with all the Born charges' strength would give the ions' part of the permittivity. The shifts are means along axis 3, for a field or a strain along it, and linearity is tested only there. Coordinations are Hoppe's effective ones.", "known_errors": ["Mean errors of r²SCAN+rVV10 against measurements at room temperature, with marks that were set beforehand: monoclinic and polar fluorites' static permittivity, 17% on 4 values (mark 25%); bulk yttria-stabilised zirconia's static permittivity, 21% on 4 values (mark 20%) and 44% on 1 change with doping, which misses; doped tetragonal and cubic films' static permittivity, 41% on 6 values (mark 25%), which misses; yttria-stabilised zirconia's optical permittivity, 9% on 1 value (mark 10%).", "For HfO2 and its alloys alone, the sizes were off by these amounts: static permittivity −31 to +145% (8 values).", "For ZrO2 and its alloys alone, the sizes were off by these amounts: static permittivity −11 to +27% (6 values); optical permittivity +9% (1 value).", "Laboratories differ by up to about half on these permittivities. Stiffnesses, piezoelectric constants, strained films and uncompensated vacancies weren't checked against measurements.", "Against denser k-meshes, in one or two doped cells, the semilocal permittivities, stiffnesses and e33 moved by 0.2% at most, and the shears' e by under 2%, but the one k-point splits tetragonal HfO2's two equal principal values by up to 6%.", "In 16 polar cells VASP, along our DFT code's patterns of shifts, differed on average by 2.9% in the ions' part of ε33, 3.7% in e33 and 0.6% in C33.", "In 3 doped hafnias, the standard deviation between two or three quasi-random arrangements was 0 to 2% in the monoclinic phase's mean static permittivity, 1 to 5% in the polar one's, 18 to 39% in the tetragonal one's and 7 to 43% in e33.", "In 5 doped zirconias, the standard deviation between two or three quasi-random arrangements was 0 to 1% in the monoclinic phase's mean static permittivity, 1 to 10% in the polar one's, 2 to 7% in the tetragonal one's and 3 to 32% in e33."], "phases": {"polar orthorhombic (Pca2₁)": {"mean_static_permittivity": {"r²SCAN+rVV10": 26.3, "r²SCAN": 27.1, "PBEsol": 27.7, "LDA": 25.9, "HSE06": 26.0}, "static_permittivity_11_22_33": {"r²SCAN+rVV10": [22.4, 27.9, 28.5], "r²SCAN": [22.9, 29.1, 29.4], "PBEsol": [23.7, 30.0, 29.4], "LDA": [22.3, 27.8, 27.6], "HSE06": [21.9, 27.8, 28.4]}, "mean_optical_permittivity": {"r²SCAN+rVV10": 5.19, "r²SCAN": 5.16, "PBEsol": 5.68, "LDA": 5.66, "HSE06": 4.75}, "e33_C_per_m2": {"r²SCAN+rVV10": -1.76, "r²SCAN": -1.55, "PBEsol": -1.64, "LDA": -1.88, "HSE06": -1.46}, "e31_C_per_m2": {"r²SCAN+rVV10": -1.6, "r²SCAN": -1.87, "PBEsol": -1.47, "LDA": -1.09, "HSE06": -1.96}, "e32_C_per_m2": {"r²SCAN+rVV10": -1.92, "r²SCAN": -1.9, "PBEsol": -1.79, "LDA": -1.72, "HSE06": -1.82}, "e15_C_per_m2": {"r²SCAN+rVV10": -0.22, "r²SCAN": -0.27, "PBEsol": -0.21, "LDA": -0.13, "HSE06": -0.29}, "e24_C_per_m2": {"r²SCAN+rVV10": 0.72, "r²SCAN": 0.73, "PBEsol": 0.77, "LDA": 0.78, "HSE06": 0.64}, "d33_pm_per_V": {"r²SCAN+rVV10": -3.0, "r²SCAN": -2.1, "PBEsol": -2.8, "LDA": -3.9, "HSE06": -1.8}, "d31_pm_per_V": {"r²SCAN+rVV10": -2.2, "r²SCAN": -3.6, "PBEsol": -2.0, "LDA": -0.2, "HSE06": -4.3}, "d32_pm_per_V": {"r²SCAN+rVV10": -3.2, "r²SCAN": -3.0, "PBEsol": -3.1, "LDA": -3.0, "HSE06": -2.6}, "d15_pm_per_V": {"r²SCAN+rVV10": -2.5, "r²SCAN": -3.4, "PBEsol": -2.6, "LDA": -1.5, "HSE06": -3.8}, "d24_pm_per_V": {"r²SCAN+rVV10": 8.5, "r²SCAN": 8.7, "PBEsol": 9.7, "LDA": 9.2, "HSE06": 7.4}, "d33f_pm_per_V": {"r²SCAN+rVV10": -4.8, "r²SCAN": -4.14, "PBEsol": -4.57, "LDA": -5.11, "HSE06": -3.72}, "C11_C22_C33_GPa": {"r²SCAN+rVV10": [363, 381, 367], "r²SCAN": [341, 380, 373], "PBEsol": [353, 370, 358], "LDA": [389, 389, 368], "HSE06": [339, 398, 392]}, "C23_C13_C12_GPa": {"r²SCAN+rVV10": [127, 112, 146], "r²SCAN": [128, 104, 135], "PBEsol": [127, 114, 145], "LDA": [136, 131, 165], "HSE06": [133, 102, 134]}, "C44_C55_C66_GPa": {"r²SCAN+rVV10": [85, 85, 119], "r²SCAN": [83, 79, 114], "PBEsol": [79, 79, 114], "LDA": [84, 88, 123], "HSE06": [87, 77, 115]}, "Hill_bulk_and_shear_moduli_GPa": {"r²SCAN+rVV10": [209, 105], "r²SCAN": [203, 102], "PBEsol": [206, 99], "LDA": [223, 105], "HSE06": [206, 104]}, "gap_eV": {"r²SCAN+rVV10": 2.34, "r²SCAN": 2.3, "PBEsol": 2.05, "LDA": 2.12, "HSE06": 4.04}, "lattice_constants_A": {"r²SCAN+rVV10": [5.289, 5.087, 5.109], "r²SCAN": [5.305, 5.098, 5.124], "PBEsol": [5.274, 5.077, 5.098], "LDA": [5.229, 5.043, 5.059], "HSE06": [5.287, 5.082, 5.108]}, "what_explains_them_in_r²SCAN+rVV10": {"volume_per_cation_site_A3": 34.37, "density_g_per_cm3": 6.101, "by_element": {"Ce": {"coordination": 6.7, "bond_A": 2.265, "bader_charge_e": 2.41, "mean_born_charge_e": 5.54, "shift_against_O_pm_per_MV_per_cm": 1.3, "shift_against_O_pm_per_percent_of_strain": -2.07}, "Zr": {"coordination": 6.7, "bond_A": 2.149, "bader_charge_e": 2.69, "mean_born_charge_e": 5.41, "shift_against_O_pm_per_MV_per_cm": 0.94, "shift_against_O_pm_per_percent_of_strain": -1.22}, "O": {"coordination": 3.4, "bond_A": 2.153, "bader_charge_e": -1.34, "mean_born_charge_e": -2.71}}, "anions'_mean_polar_shift_A": 0.28, "effective_polar_frequency_per_cm": 298, "ions'_part_of_the_permittivity_33": {"linear": 23.4, "between fields of ±1 MV/cm": 23.4}, "with_the_ions_clamped": {"e33_C_per_m2": 0.66, "C33_GPa": 416}, "ions'_part_of_e33_C_per_m2": {"linear": -2.42, "between strains of ±0.5%": -2.42}}}, "tetragonal (P4₂/nmc)": {"mean_static_permittivity": {"r²SCAN+rVV10": 48.7, "r²SCAN": 57.8, "PBEsol": 51.3, "LDA": 39.9, "HSE06": 53.3}, "static_permittivity's_principal_values": {"r²SCAN+rVV10": [19.2, 62.7, 64.3], "r²SCAN": [19.0, 75.9, 78.3], "PBEsol": [20.7, 65.6, 67.5], "LDA": [21.3, 48.7, 49.6], "HSE06": [19.1, 70.1, 70.9]}, "mean_optical_permittivity": {"r²SCAN+rVV10": 5.23, "r²SCAN": 5.2, "PBEsol": 5.74, "LDA": 5.75, "HSE06": 4.8}, "Hill_bulk_and_shear_moduli_GPa": {"r²SCAN+rVV10": [192, 76]}, "gap_eV": {"r²SCAN+rVV10": 2.72, "r²SCAN": 2.66, "PBEsol": 2.42, "LDA": 2.5, "HSE06": 4.35}, "lattice_constants_A": {"r²SCAN+rVV10": [5.219, 5.103, 5.103], "r²SCAN": [5.246, 5.114, 5.114], "PBEsol": [5.194, 5.09, 5.09], "LDA": [5.127, 5.052, 5.052], "HSE06": [5.22, 5.095, 5.095]}, "share_of_Hf_and_Zr_with_eight_bonds_of_those_that_vacancies_allow": {"r²SCAN+rVV10": 1.0, "r²SCAN": 1.0, "PBEsol": 1.0, "LDA": 1.0, "HSE06": 1.0}, "what_explains_them_in_r²SCAN+rVV10": {"volume_per_cation_site_A3": 33.97, "density_g_per_cm3": 6.172, "by_element": {"Ce": {"coordination": 7.4, "bond_A": 2.282, "bader_charge_e": 2.41, "mean_born_charge_e": 5.38, "shift_against_O_pm_per_MV_per_cm": 1.39}, "Zr": {"coordination": 6.7, "bond_A": 2.16, "bader_charge_e": 2.7, "mean_born_charge_e": 5.48, "shift_against_O_pm_per_MV_per_cm": 2.35}, "O": {"coordination": 3.4, "bond_A": 2.166, "bader_charge_e": -1.34, "mean_born_charge_e": -2.74}}, "anions'_mean_tetragonal_shift_along_a_b_c_A": [0.25, 0.0, 0.0], "effective_polar_frequency_per_cm": 209, "ions'_part_of_the_permittivity_33": {"linear": 58.1, "between fields of ±1 MV/cm": 57.9}}}, "monoclinic (P2₁/c)": {"mean_static_permittivity": {"r²SCAN+rVV10": 20.7, "r²SCAN": 21.0, "PBEsol": 21.5, "LDA": 20.3, "HSE06": 20.0}, "static_permittivity's_principal_values": {"r²SCAN+rVV10": [17.0, 21.6, 23.4], "r²SCAN": [17.5, 21.8, 23.6], "PBEsol": [17.8, 22.2, 24.3], "LDA": [16.8, 21.0, 23.1], "HSE06": [17.1, 20.7, 22.4]}, "mean_optical_permittivity": {"r²SCAN+rVV10": 5.01, "r²SCAN": 4.96, "PBEsol": 5.44, "LDA": 5.44, "HSE06": 4.57}, "Hill_bulk_and_shear_moduli_GPa": {"r²SCAN+rVV10": [157, 88]}, "gap_eV": {"r²SCAN+rVV10": 2.43, "r²SCAN": 2.37, "PBEsol": 2.14, "LDA": 2.21, "HSE06": 4.11}, "lattice_constants_A": {"r²SCAN+rVV10": [5.311, 5.155, 5.252], "r²SCAN": [5.36, 5.184, 5.24], "PBEsol": [5.322, 5.158, 5.227], "LDA": [5.261, 5.114, 5.2], "HSE06": [5.353, 5.178, 5.21]}, "what_explains_them_in_r²SCAN+rVV10": {"angles_deg": [90.0, 90.0, 99.0], "volume_per_cation_site_A3": 35.51, "density_g_per_cm3": 5.905, "by_element": {"Ce": {"coordination": 6.7, "bond_A": 2.253, "bader_charge_e": 2.41, "mean_born_charge_e": 5.51, "shift_against_O_pm_per_MV_per_cm": 0.67}, "Zr": {"coordination": 6.7, "bond_A": 2.145, "bader_charge_e": 2.68, "mean_born_charge_e": 5.33, "shift_against_O_pm_per_MV_per_cm": 0.59}, "O": {"coordination": 3.4, "bond_A": 2.151, "bader_charge_e": -1.33, "mean_born_charge_e": -2.67}}, "effective_polar_frequency_per_cm": 340, "ions'_part_of_the_permittivity_33": {"linear": 16.4, "between fields of ±1 MV/cm": 16.5}}}}, "changes": {"from": "ZrO2 with Ce on 6.25% of the cation sites, stress-free", "the polar phase's mean static permittivity": {"r²SCAN+rVV10": 0.0, "r²SCAN": -0.1, "PBEsol": -0.1, "LDA": -0.1, "HSE06": -0.1, "methods_agree_on_the_sign": "too close to tell"}, "the polar phase's e33, in C/m²": {"r²SCAN+rVV10": 0.02, "r²SCAN": 0.02, "PBEsol": 0.02, "LDA": 0.02, "HSE06": 0.02, "methods_agree_on_the_sign": "yes"}, "the polar phase's d33 with its plane clamped, in pm/V": {"r²SCAN+rVV10": 0.07, "r²SCAN": 0.08, "PBEsol": 0.09, "LDA": 0.08, "HSE06": 0.07, "methods_agree_on_the_sign": "yes"}, "the tetragonal phase's mean static permittivity": {"r²SCAN+rVV10": 1.4, "r²SCAN": 2.3, "PBEsol": 1.8, "LDA": 1.1, "HSE06": 1.7, "methods_agree_on_the_sign": "yes"}, "the monoclinic phase's mean static permittivity": {"r²SCAN+rVV10": 0.0, "r²SCAN": 0.1, "PBEsol": 0.0, "LDA": 0.0, "HSE06": 0.0, "methods_agree_on_the_sign": "too close to tell"}}, "r²SCAN+rVV10_structure_of_the_polar_phase": {"cell_A": [[10.578, 0.0, 0.0], [0.0, 10.175, 0.0], [0.0, 0.0, 10.219]], "fractional_positions": {"Ce": "0.9899 0.9986 0.9947; 0.0092 0.7484 0.7424", "Zr": "0.9850 0.9954 0.4972; 0.0153 0.7581 0.2496; 0.9851 0.4884 0.0051; 0.9828 0.4888 0.4986; 0.0159 0.2614 0.7491; 0.0163 0.2615 0.2546; 0.7600 0.9943 0.7457; 0.7648 0.9909 0.2513; 0.7339 0.7587 0.0018; 0.7345 0.7594 0.4995; 0.7633 0.4876 0.7534; 0.7647 0.4928 0.2494; 0.7317 0.2594 0.0025; 0.7325 0.2588 0.4991; 0.4844 0.9913 0.9998; 0.4840 0.9922 0.5006; 0.5159 0.7568 0.7504; 0.5158 0.7594 0.2501; 0.4855 0.4923 0.0010; 0.4851 0.4921 0.5009; 0.5146 0.2572 0.7510; 0.5148 0.2583 0.2508; 0.2663 0.9893 0.7508; 0.2657 0.9924 0.2504; 0.2373 0.7561 0.0011; 0.2378 0.7587 0.4960; 0.2683 0.4889 0.7503; 0.2673 0.4930 0.2514; 0.2363 0.2612 0.0024; 0.2358 0.2583 0.5005", "O": "0.8557 0.8604 0.8728; 0.8786 0.8648 0.6175; 0.8662 0.8570 0.3737; 0.8791 0.8508 0.1272; 0.9308 0.5756 0.8270; 0.8250 0.5989 0.5806; 0.9332 0.5897 0.3203; 0.8157 0.5888 0.0706; 0.8650 0.3488 0.8771; 0.8824 0.3574 0.6255; 0.8646 0.3581 0.3765; 0.8839 0.3567 0.1285; 0.9279 0.0919 0.8026; 0.8136 0.0924 0.5627; 0.9339 0.0914 0.3175; 0.8122 0.0949 0.0752; 0.6125 0.8925 0.8738; 0.6321 0.8927 0.6232; 0.6154 0.8941 0.3745; 0.6337 0.8951 0.1244; 0.6841 0.6578 0.8215; 0.5701 0.6577 0.5709; 0.6842 0.6600 0.3214; 0.5674 0.6592 0.0723; 0.6152 0.3929 0.8752; 0.6340 0.3935 0.6247; 0.6149 0.3944 0.3744; 0.6333 0.3943 0.1252; 0.6796 0.1586 0.8228; 0.5666 0.1582 0.5731; 0.6816 0.1600 0.3201; 0.5633 0.1603 0.0706; 0.3680 0.8535 0.8742; 0.3852 0.8561 0.6239; 0.3666 0.8581 0.3733; 0.3867 0.8571 0.1243; 0.4359 0.5884 0.8211; 0.3195 0.5915 0.5718; 0.4344 0.5927 0.3227; 0.3198 0.5899 0.0718; 0.3666 0.3548 0.8747; 0.3853 0.3556 0.6244; 0.3660 0.3574 0.3751; 0.3847 0.3567 0.1250; 0.4304 0.0908 0.8209; 0.3170 0.0917 0.5718; 0.4327 0.0919 0.3221; 0.3145 0.0900 0.0707; 0.1272 0.8890 0.8721; 0.1366 0.8956 0.6186; 0.1153 0.8944 0.3729; 0.1403 0.8870 0.1283; 0.1874 0.6504 0.8249; 0.0740 0.6555 0.5545; 0.1863 0.6616 0.3147; 0.0651 0.6600 0.0672; 0.1169 0.3906 0.8775; 0.1345 0.3938 0.6264; 0.1170 0.3950 0.3768; 0.1359 0.3984 0.1277; 0.1764 0.1528 0.8277; 0.0664 0.1628 0.5682; 0.1837 0.1597 0.3228; 0.0698 0.1717 0.0785"}}, "run_times": ["one phase's search with PET-MAD, and its r²SCAN+rVV10 relaxations in our DFT code, 3 runs (96 atoms): 182 to 244 s each on 4 vCPUs (AMD EPYC).", "one phase's search with PET-MAD, and its r²SCAN+rVV10 relaxations in our DFT code, 3 runs (96 atoms): 396 to 492 s each on 8 vCPUs (Intel Xeon).", "r²SCAN+rVV10 relaxations and responses to fields and strains, for 3 phases, in our DFT code (96 atoms): 4,922 s on 16 vCPUs (AMD EPYC).", "the phases relaxed again in r²SCAN, in our DFT code, with steps from PET-MAD (96 atoms): 133 s on 8 vCPUs (AMD EPYC).", "r²SCAN relaxations and responses to fields and strains, for 3 phases, in our DFT code (96 atoms): 2,316 s on 16 vCPUs (AMD EPYC 9R45).", "the phases relaxed again in PBEsol, in our DFT code, with steps from PET-MAD (96 atoms): 119 s on 8 vCPUs (AMD EPYC).", "PBEsol relaxations and responses to fields and strains, for 3 phases, in our DFT code (96 atoms): 2,338 s on 16 vCPUs (Intel Xeon).", "the phases relaxed again in LDA, in our DFT code, with steps from PET-MAD (96 atoms): 374 s on 8 vCPUs (Intel Xeon).", "LDA relaxations and responses to fields and strains, for 3 phases, in our DFT code (96 atoms): 1,313 s on 16 vCPUs (Intel Xeon).", "HSE06 relaxations and responses to fields and strains, for 3 phases, in our DFT code (96 atoms): 388 s on one H100."]}